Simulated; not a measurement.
{"formula": "CuCrV4O12", "space_group": "C2", "property": "Bader charges", "method": {"name": "r²SCAN+U (U = 1 eV on Cr and 1 eV on V), with Bader's analysis of the density", "program": "our DFT code", "known_error": "In our tests on over 100 crystals, our DFT code's and VASP's mean charges of an element differed by 0.01 e in the median, and by about 0.3 e at most, in perchlorates, where our DFT code's match a calculation with all the electrons."}, "notes": ["Sites are numbered by element in the order of the structure's list, and are given only where an element's atoms differ by 0.05 e or more.", "A Bader charge is not an oxidation state: in a salt it's usually smaller, and in an alloy it also counts how the atoms share the space.", "Our own script averages the atoms' charges, and gives any maximum of the density on a bond between two like atoms of a non-metal or metalloid to those atoms.", "The remaining notes are on the crystal's structure and ground state.", "r²SCAN binds monovalent Cu in oxides too weakly against divalent Cu and the metal, by about 0.1 eV for each Cu atom in our test against measurement. So it makes Cu₂O unstable against CuO and Cu, though the real one is stable.", "In our tests on oxides, the gap in r²SCAN with a U missed measured ones by 0.5 eV on average, and was about as often too wide as too narrow.", "r²SCAN+U can choose the wrong magnetic order, or give one to a crystal that really has none."], "caution": "The crystal's structure or ground state is in some doubt; see the notes after the results.", "values": {"mean_charges_e": {"Cu": 1.08, "Cr": 1.97, "V": 2.3, "O": -1.02}, "charges_of_unlike_sites_e": {"O1": -1.05, "O2": -1.01, "O3": -1.04, "O4": -1.03, "O5": -1.05, "O6": -0.94}, "mean_basin_volumes_Å3": {"Cu": 10.3, "Cr": 7.7, "V": 7.5, "O": 15.4}}, "structure": {"cell": {"a": 9.846, "b": 8.798, "c": 5.788, "beta": 110.06}, "sites": [["Cu", "2a", 0, 0.0016, 0], ["Cr", "2b", 0, 0.1724, 0.5], ["V", "4c", 0.1987, 0.5019, 0.4851], ["V", "4c", 0.208, 0.6852, 0.0015], ["O", "4c", 0.1083, 0.1688, 0.8624], ["O", "4c", 0.1198, 0.0089, 0.4262], ["O", "4c", 0.1302, 0.5874, 0.195], ["O", "4c", 0.1377, 0.323, 0.4676], ["O", "4c", 0.1474, 0.6077, 0.6985], ["O", "4c", 0.1561, 0.8627, 0.9869]], "relaxed_in": "r²SCAN+U (U = 1 eV on Cr and 1 eV on V)", "starting_structure": "a calculated one from the Alexandria database"}, "ground_state": {"method": "r²SCAN+U", "program": "our DFT code", "energy_above_hull_meV_per_atom": 25, "magnetic_order": "ferromagnetic", "kind_of_order_is_decided_in_this_method": false}, "notes_on_the_results": {"notes": ["The remaining notes are on the crystal's structure and ground state.", "The magnetic order is undecided, since the lowest states are too close to rank with confidence.", "The gap depends on the order: in r²SCAN+U and on the same k-points, another state, with opposed spins and no net moment, has a gap that is 0.11 eV wider."]}, "run_times": {"this_property": ["Our DFT code, r²SCAN+U single point with Bader charges (18 atoms, 168 k-points, spin-polarised): 50 s on 16 vCPUs (AMD EPYC)."]}}